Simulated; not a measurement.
{"formula": "CaH2P4O12", "space_group": "P2_1/c", "property": "effective masses", "method": {"name": "r²SCAN without spin–orbit coupling or phonons, as the bare bands' conductivity masses, averaged over each edge's carriers at 300 K", "program": "The DFT code and BoltzTraP2 26.3.1", "known_error": "We have no test on bands as narrow as its holes', whose masses depend strongly on the functional, and whose real carriers often hop as small polarons, while in our tests the electrons' masses of 12 semiconductors were 8% off HSE06's."}, "notes": ["A carrier's mass is the harmonic mean over directions.", "The distance to the next band is the least at one k-point, among the states within 0.1 eV of the edge.", "A density-of-states mass gives the effective density of states at 300 K, and can lie under the conductivity mass where a band isn't parabolic.", "The remaining notes are on the crystal's structure and ground state.", "The gap in r²SCAN is typically 20 to 30% too narrow, by our tests."], "values": {"electron_mass_mₑ": 0.56, "electron_masses_by_direction_mₑ": {"at 3° from the normal to the ab plane": 0.52, "at 3° from a": 0.56, "along b": 0.59}, "electron_density_of_states_mass_mₑ": 0.55, "effective_density_of_conduction_states_at_300_K_per_cm3": 1e+19, "conduction_bottom_at": "Γ", "distance_to_the_next_conduction_band_eV": 1.21, "hole_mass_mₑ": 11, "hole_masses_by_direction_mₑ": {"at 9° from a": 8.7, "at 9° from the normal to the ab plane": 11, "along b": 15}, "hole_density_of_states_mass_mₑ": 9.5, "effective_density_of_valence_states_at_300_K_per_cm3": 7.3e+20, "valence_top_at": "Γ", "distance_to_the_next_valence_band_eV": 0.0}, "structure": {"cell": {"a": 5.71, "b": 9.687, "c": 8.859, "beta": 92.49}, "sites": [["Ca", "2a", 0, 0, 0], ["H", "4e", 0.1937, 0.0434, 0.331], ["P", "4e", 0.288, 0.7126, 0.8022], ["P", "4e", 0.3862, 0.2222, 0.4382], ["O", "4e", 0.1385, 0.6931, 0.3858], ["O", "4e", 0.1776, 0.1286, 0.396], ["O", "4e", 0.1883, 0.5859, 0.7274], ["O", "4e", 0.3276, 0.1314, 0.9565], ["O", "4e", 0.4217, 0.6949, 0.1824], ["O", "4e", 0.4998, 0.6549, 0.9121]], "relaxed_in": "r²SCAN", "starting_structure": "a measured one from the Crystallography Open Database"}, "ground_state": {"method": "r²SCAN", "program": "dft", "energy_above_hull_meV_per_atom": 0, "magnetic_order": "none"}, "run_times": {"this_property": ["r²SCAN single point with band energies, 5 runs (38 atoms, 24 k-points): from 15 s (bands at 42 k-points) to 47 s (bands at 320 k-points) on 16 vCPUs (AMD EPYC), summing to 2.8 min.", "r²SCAN single point with band energies (38 atoms, 24 k-points, bands at 1 k-point): 17 s on 4 vCPUs (AMD EPYC).", "BoltzTraP2, band interpolation and Boltzmann transport (38 atoms, 10 bands, 409 irreducible k-points): 6 s on 4 vCPUs (AMD EPYC).", "Together these used 47 vCPU-minutes."]}}